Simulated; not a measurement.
{"formula": "SrMg2Pt", "space_group": "Cmcm", "property": "phonon-limited electrical resistivity", "method": {"name": "Harmonic phonons and their coupling to the electrons by linear response in r²SCAN, without spin–orbit coupling, and then the Boltzmann equation, whose result our own script scales to the converged plasma energy", "program": "dft", "known_error": "In our tests it gave 0.35 to 1.6 times the measured resistivities of 37 compounds, and typically 0.85 times."}, "notes": ["The mesh of phonons stands for a supercell 11 Å wide. The electrons' smearing of 0.4 eV, with which the phonons were calculated, can hide a weak charge-density wave. For the sums over the Fermi surface, the phonons and their coupling were interpolated onto a much denser mesh.", "The resistivity that is given without an axis is the inverse of the conductivity's mean over directions, the mean free path is a mean too, and the plasma energy a root mean square.", "Spin–orbit coupling is left out, which may matter with Pt.", "In our tests on 20 superconductors, λ in r²SCAN was typically 1.5 times the value inferred from experiment."], "caution": "Some of these results are doubtful; see the notes after them.", "values": {"resistivity_300K_microohm_cm": 19, "resistivity_by_axis_300K_microohm_cm": {"a": 22, "b": 28, "c": 14}, "resistivity_rise_300K_percent_per_K": 0.36, "resistivity_77K_microohm_cm": 3.5, "resistivity_of_8nm_wire_along_best_of_three_axes_300K_microohm_cm": 24, "current_weighted_mean_free_path_300K_nm": 11, "drude_lifetime_300K_fs": 14, "electronic_thermal_conductivity_by_wiedemann_franz_300K_W_per_m_K": 38, "plasma_energy_eV": 4.3, "plasma_energy_by_axis_eV": {"a": 4.1, "b": 3.5, "c": 5.1}, "root_mean_square_fermi_speed_1e6_m_per_s": 0.52, "states_of_both_spins_at_fermi_level_per_eV_per_atom": 0.63, "electron_phonon_coupling_lambda": 0.38, "transport_electron_phonon_coupling": 0.35, "phonon_energy_below_which_half_of_the_transport_coupling_lies_meV": 11, "phonon_energy_below_which_half_of_the_resistivity_at_77K_lies_meV": 9.0}, "structure": {"cell": {"a": 4.338, "b": 11.295, "c": 8.131}, "sites": [["Sr", "4c", 0, 0.0515, 0.25], ["Mg", "8f", 0, 0.3297, 0.0617], ["Pt", "4c", 0, 0.7691, 0.25]], "relaxed_in": "r²SCAN", "starting_structure": "a calculated one from the Materials Cloud three-dimensional crystals database, as copied in the data set Massive Atomic Diversity"}, "ground_state": {"method": "r²SCAN", "program": "dft", "energy_above_hull_meV_per_atom": 0, "magnetic_order": "none"}, "notes_on_the_results": {"notes": ["The density of states is averaged over much less than 0.1 eV, and a mean over that range differs from it.", "In μΩ cm, the resistivity is 1207 times the transport coupling, λ_tr, over the square of the plasma energy in eV, times 0.96 for how fully 300 K excites the phonons, and times 0.85 for the rest: the current favours the states that scatter least, and the bands change within kT of the Fermi level. The rise with temperature and the value at 77 K are by Ziman's formula, which at 77 K lay 10 to 80% above the full Boltzmann equation in our tests.", "The wire is a square one along c, the best of three directions at right angles, whose walls scatter every electron diffusely. Wires in other directions may differ: in our two tests on cubic metals, they gave up to 7% more in NiAl, and about twice as much in ReO₃.", "The mean free path isn't scaled to the converged plasma energy, and its convergence with the mesh for the Fermi surface wasn't checked. With an eighth of the points on the mesh for the Fermi surface, the resistivity comes out within 1%, and the wire's differs by under 1%. The density of states on the mesh for the Fermi surface is 4% above the converged one, so λ is probably about as much too high. The figure that is given for the states at the Fermi level is the converged one, and not the mesh's. The phonons' own mesh wasn't refined. At q = (0, 0, 0.5), q = (0, 1, 0), q = (0.5, 0.5, 0) and q = (0.5, 0.5, 0.5) in the reciprocal axes of the cell that is given, where a distortion would double the primitive cell, the phonons are merely interpolated, so an instability there could be missed."]}, "run_times": {"this_property": ["r²SCAN single point, 2 runs (8 atoms): 10 s (48 k-points) and 28 s (480 k-points) on 4 vCPUs (Intel Xeon).", "r²SCAN relaxation, 2 runs (8 atoms, 4 steps): 9 s (240 k-points) and 17 s (480 k-points) on 16 vCPUs (Intel Xeon).", "r²SCAN DFPT electron–phonon coupling with its ground state, Boltzmann resistivity and Eliashberg equations (8 atoms, 162 k-points, 6-point q-mesh, 3,072-point fine k- and q-mesh): 32 min on 60 vCPUs (Intel Xeon).", "Together these used 32 vCPU-hours."]}}